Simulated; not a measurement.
{"formula": "TaCoB2", "space_group": "Pnma", "property": "surface energy and work function", "of": {"face": "(1 0 1)", "termination": "2 Co, with 2 B at 0.23 Å beneath it as cut"}, "method": {"name": "r²SCAN on a slab", "program": "dft", "known_error": "In our r²SCAN tests, work functions were 0.2 eV too low on average and up to 0.7 (37 faces of 16 crystals), and five elements' mean surface energies within 21% of measurement; compounds' are untested."}, "notes": ["The slab has no spin, so any moment that Co would take up at the face is left out.", "The surface stress is rough: in our test on one face of a metal, it went from 0.8 to 1.9 N/m with the mesh and the thickness.", "The cut breaks 25.4 Co–B (1.99 to 2.09 Å), 19.1 Ta–B (2.43 to 2.53 Å), 19.1 Ta–Co (2.70 to 2.89 Å) and 12.7 Co–Co (2.42 Å) bonds per nm², for the two new faces together.", "The slab is bare and stoichiometric. A learned potential (PET-OMat) chose its cut and starting positions, from which r²SCAN relaxed it. A reconstruction may have been missed, and no other thickness was tried.", "The values leave out spin–orbit coupling.", "The remaining notes are on the crystal's structure and ground state.", "r²SCAN puts the magnetic metals Cr, Fe and Co too low in energy beside many of their compounds, so one that has been made can seem unstable, most of all where that element is among its competing phases."], "structure": {"cell": {"a": 5.902, "b": 3.141, "c": 8.107}, "sites": [["Ta", "4c", 0.1372, 0.25, 0.1325], ["Co", "4c", 0.4919, 0.25, 0.8863], ["B", "4c", 0.1641, 0.25, 0.8293], ["B", "4c", 0.232, 0.25, 0.4246]], "relaxed_in": "r²SCAN", "starting_structure": "a calculated one from the Materials Project", "slab": {"atoms": 48, "thickness_A": 14.3, "surface_cell": {"a": 3.14, "b": 10.03, "gamma": 90.0}}}, "values": {"surface_energy_J_per_m2": 3.44, "work_function_eV": 4.41, "tensile_surface_stress_averaged_over_directions_N_per_m": 4.6, "outer_atoms_move_out_from_slab_middle_A": {"Co": -0.07}}, "ground_state": {"method": "r²SCAN", "program": "dft", "energy_above_hull_meV_per_atom": 18, "magnetic_order": "none"}, "notes_on_the_results": {"notes": ["The remaining notes are on the crystal's structure and ground state.", "The crystal lies 18 meV per atom above another structure of this formula, one from our own calculations in space group Pnma too but with its atoms arranged differently."]}, "run_times": {"this_property": ["The learned potential PET-OMat, first guess at the structure, which DFT may not use (16 atoms): 8 s on 4 vCPUs (Intel Xeon).", "The learned potential PET-OMat, screening and relaxations of candidate slabs, 5 runs: from 41 s (at most 112 atoms, 1 face) to 2.9 min (at most 112 atoms, 13 faces) on 16 vCPUs (AMD EPYC), summing to 7.7 min.", "r²SCAN relaxation in a fixed cell (32 atoms, 84 k-points, cell with vacuum, 5 steps): 2.2 min on 4 vCPUs (Intel Xeon 6975P-C).", "r²SCAN relaxation in a fixed cell, 2 runs (cell with vacuum): 32 s (32 atoms, 60 k-points, 6 steps) and 46 s (48 atoms, 48 k-points, 5 steps) on 16 vCPUs (AMD EPYC).", "r²SCAN single point, 2 runs: 88 s (16 atoms, 1,440 k-points) and 4.5 min (32 atoms, 180 k-points, cell with vacuum) on 4 vCPUs (Intel Xeon).", "r²SCAN single point, 4 runs: from 17 s (16 atoms, 1,386 k-points) to 62 s (48 atoms, 108 k-points, cell with vacuum) on 16 vCPUs (AMD EPYC), summing to 2.3 min.", "Together these used 3.6 vCPU-hours.", "These runs were for 3 cuts of its faces together."]}}